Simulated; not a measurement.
{"formula": "Ti3MnCu2Al3", "space_group": "P-62m", "property": "electric field gradients and quadrupole couplings", "method": {"name": "r²SCAN", "program": "dft", "known_error": "In our tests on 74 crystals, 83 quadrupole couplings of various elements lay typically 10% from the measured ones, and within 25% four times in five, though small ones can be far off."}, "notes": ["The gradients are for atoms at rest. Vzz is the tensor's principal value of largest size. A coupling is the size of eQVzz/h, for the isotope's tabulated quadrupole moment Q (Stone, IAEA, INDC(NDS)-0833, 2021)."], "caution": "Some of these results are doubtful; see the notes after them.", "structure": {"cell": {"a": 7.135, "c": 2.965}, "sites": [["Ti", "3f", 0.2658, 0, 0], ["Mn", "1b", 0, 0, 0.5], ["Cu", "2c", "1/3", "2/3", 0], ["Al", "3g", 0.6142, 0, 0.5]], "relaxed_in": "r²SCAN", "starting_structure": "a calculated one from the Alexandria database"}, "values": {"sites": {"Ti": {"Vzz_1e21_V_per_m2": -2.42, "asymmetry": 0.91, "isotope": "49Ti", "quadrupole_coupling_size_MHz": 14.4, "highest_NQR_line_MHz": 2.82}, "Mn": {"Vzz_1e21_V_per_m2": 2.67, "asymmetry": 0.0, "isotope": "55Mn", "quadrupole_coupling_size_MHz": 21.3, "highest_NQR_line_MHz": 6.4}, "Cu": {"Vzz_1e21_V_per_m2": -0.13, "asymmetry": 0.0, "Vzz_axis": "along c (towards a neighbouring Cu)", "isotope": "63Cu", "quadrupole_coupling_size_MHz": 0.669, "highest_NQR_line_MHz": 0.335}, "Al": {"Vzz_1e21_V_per_m2": -1.52, "asymmetry": 0.66, "isotope": "27Al", "quadrupole_coupling_size_MHz": 5.4, "highest_NQR_line_MHz": 1.51}}}, "ground_state": {"method": "r²SCAN", "program": "dft", "energy_above_hull_meV_per_atom": 122, "magnetic_order": "none"}, "notes_on_the_results": {"notes": ["By Löwdin's projections, Cu's d orbitals hold 9.68 electrons, and dxy + dx²−y² − (dxz + dyz)/2 − dz² is −0.07, with z along the axis of Vzz. These counts move charge from anions to cations, so they compare only between sites with like neighbours, and to about 0.03 electron. A positive imbalance makes Vzz more positive, but uneven p orbitals, which aren't counted, often outweigh it.", "At Ti, Mn and Al, a coarser mesh of k-points may change the gradient by up to a quarter, or by 0.04 × 10²¹ V/m² where it is small.", "Where the asymmetry is near 1, Vzz's sign and axis say little."]}, "run_times": {"this_property": ["r²SCAN single point with electric field gradients (9 atoms, 3,888 k-points): 19 s on 16 vCPUs (AMD EPYC).", "r²SCAN single point with electric field gradients (9 atoms, 1,701 k-points): 35 s on 4 vCPUs (AMD EPYC).", "r²SCAN single point (9 atoms, 833 k-points): 25 s on 4 vCPUs (AMD EPYC).", "Together these used 9.1 vCPU-minutes."]}}